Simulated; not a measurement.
{"formula": "Ti4NbRh5", "space_group": "P4/mmm", "property": "relaxed structure and formation energy", "method": {"name": "r²SCAN", "program": "dft", "known_error": "On alloys and other crystals with few anions or none in our tests, it missed measured formation enthalpies by 0.05 eV per atom and volumes by 1.5% on average. Its competing phases and elements may have used any of our builds. Put on one zero, their energies agreed within 0.13 meV per atom in nine of ten, but about one magnetic run in fifty ended in another state."}, "notes": ["A learned potential took the relaxation's first steps, and DFT finished it. No distortion of lower symmetry was looked for, except any that an order of spins or orbitals brings, so the crystal may be unstable against one.", "The hull is built from a list of measured and predicted phases of these elements, in the same method. Most of those were relaxed by a learned potential and then loosely by DFT, which in a few left the potential's cell as it was.", "In our tests the cohesive energies of 22 transition metals missed by 0.4 eV per atom on average, and a compound carries its elements' errors in proportion.", "The states at the Fermi level are averaged over about 0.1 eV.", "A label such as Ti1 counts that element's sites, in the structure's order.", "The formation energy is relative to ω-Ti (lower in r²SCAN than its usual form), bcc Nb and fcc Rh.", "Our list of phases has no other structure of this formula, so none was compared."], "caution": "Some of these results are doubtful; see the notes after them.", "values": {"formation_energy_eV_per_atom": -0.738, "energy_above_hull_meV_per_atom": 37, "cohesive_energy_eV_per_atom": 5.98, "band_gap_eV": 0.0, "states_at_fermi_level_per_eV_per_atom": 0.66, "unenhanced_sommerfeld_coefficient_mJ_per_K2_per_mol_of_atoms": 1.55, "density_g_per_cm3": 8.88, "volume_Å3_per_atom": 14.93, "magnetic_order": "antiferromagnetic", "kind_of_order_is_decided_in_this_method": true, "net_moment_μB_per_formula_unit": 0.0, "dimensions_of_bonding": 3, "is_polar": false, "nearest_neighbours_Å": {"Ti–Rh": 2.6, "Nb–Rh": 2.87}, "neighbours": {"Ti1": "8 Rh (4 at 2.60 and 4 at 2.63 Å) and 5 Ti (4 at 2.94 and 1 at 3.40 Å)", "Ti2": "8 Rh (4 at 2.69 and 4 at 2.74 Å) and 6 Ti (4 at 2.94, 1 at 3.40 and 1 at 3.43 Å)", "Nb": "8 Rh at 2.87 Å and 4 Nb at 2.94 Å [cuboctahedron]", "Rh1": "8 Ti at 2.69 Å and 4 Rh at 2.94 Å [cuboctahedron]", "Rh2": "4 Ti at 2.60 Å, 4 Nb at 2.87 Å and 4 Rh at 2.94 Å", "Rh3": "8 Ti (4 at 2.63 and 4 at 2.74 Å) and 4 Rh at 2.94 Å"}, "shortest_distances_of_other_pairs_Å": {"Ti–Nb": 3.54}, "lowest_mixture_of_other_formulas": [{"formula": "Ti5NbRh6", "space_group": "Immm", "share_of_atoms": 0.8, "formation_energy_eV_per_atom": -0.788, "structure_is_from": "Alexandria"}, {"formula": "Ti3Rh4", "space_group": "P-1", "share_of_atoms": 0.156, "formation_energy_eV_per_atom": -0.841, "structure_is_from": "our own calculations"}, {"formula": "Nb3Rh", "space_group": "Pm-3n", "share_of_atoms": 0.044, "formation_energy_eV_per_atom": -0.315, "structure_is_from": "the Materials Project"}], "energy_above_that_mixture_meV_per_atom": 37}, "structure": {"cell": {"a": 2.936, "c": 17.322}, "sites": [["Ti", "2g", 0, 0, 0.2045], ["Ti", "2g", 0, 0, 0.4009], ["Nb", "1a", 0, 0, 0], ["Rh", "1d", 0.5, 0.5, 0.5], ["Rh", "2h", 0.5, 0.5, 0.1145], ["Rh", "2h", 0.5, 0.5, 0.2981]], "relaxed_in": "r²SCAN", "before_relaxation": {"source": "a calculated one from the Alexandria database", "space_group": "P4/mmm", "cell": {"a": 2.938, "c": 17.595}, "sites": [["Ti", "2g", 0, 0, 0.2049], ["Ti", "2g", 0, 0, 0.4012], ["Nb", "1a", 0, 0, 0], ["Rh", "1d", 0.5, 0.5, 0.5], ["Rh", "2h", 0.5, 0.5, 0.1133], ["Rh", "2h", 0.5, 0.5, 0.3009]]}}, "notes_on_the_results": {"notes": ["Only some starts reach its moments, and DFT often gives such a metal moments that the real one lacks, so this one's may not be real."]}, "run_times": {"relaxation_and_ground_state": ["The learned potential PET-MAD, first guess at the structure, which DFT may not use (10 atoms): 12 s on 4 vCPUs (AMD EPYC).", "r²SCAN single point, 13 runs: from 10 s (10 atoms, 288 k-points, light settings) to 1.8 min (20 atoms, 100 k-points, spin-polarised, light settings) on 4 vCPUs (AMD EPYC), summing to 6.2 min.", "r²SCAN single point, 9 runs (20 atoms, spin-polarised): from 13 s (121 k-points, light settings) to 38 s (100 k-points, light settings) on 16 vCPUs (AMD EPYC), summing to 3.7 min.", "r²SCAN relaxation, 8 runs: from 10 s (10 atoms, 576 k-points, 4 steps) to 55 s (20 atoms, 288 k-points, spin-polarised, 4 steps) on 16 vCPUs (AMD EPYC), summing to 3.1 min.", "r²SCAN single point with band energies (20 atoms, 288 k-points, bands at 119 k-points, spin-polarised): 69 s on 16 vCPUs (AMD EPYC).", "Together these used 2.6 vCPU-hours."]}}